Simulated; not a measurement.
{"formula": "KCaRhCl6", "space_group": "P-31c", "property": "electric field gradients and quadrupole couplings", "method": {"name": "r²SCAN+rVV10", "program": "dft", "known_error": "In our tests on 74 crystals, 83 quadrupole couplings of various elements lay typically 10% from the measured ones, and within 25% four times in five, though small ones can be far off."}, "notes": ["The gradients are for atoms at rest. Vzz is the tensor's principal value of largest size. A coupling is the size of eQVzz/h, for the isotope's tabulated quadrupole moment Q (Stone, IAEA, INDC(NDS)-0833, 2021).", "The remaining notes are on the crystal's structure and ground state.", "In our tests on compounds of Rh, Ir, Pd, Pt or Au with oxygen or a halogen, the gap in r²SCAN+rVV10 was typically 30 to 50% narrower than HSE06's, which may itself be too wide."], "structure": {"cell": {"a": 6.645, "c": 12.974}, "sites": [["K", "2b", 0, 0, 0], ["Ca", "2c", "1/3", "2/3", 0.25], ["Rh", "2d", "2/3", "1/3", 0.25], ["Cl", "12i", 0.0419, 0.3858, 0.6428]], "relaxed_in": "r²SCAN+rVV10", "starting_structure": "a calculated one from the Alexandria database"}, "values": {"sites": {"K": {"Vzz_1e21_V_per_m2": -0.73, "asymmetry": 0.0, "isotope": "39K", "quadrupole_coupling_size_MHz": 1.06, "highest_NQR_line_MHz": 0.53}, "Ca": {"Vzz_1e21_V_per_m2": 1.58, "asymmetry": 0.0, "isotope": "43Ca", "quadrupole_coupling_size_MHz": 1.55, "highest_NQR_line_MHz": 0.333}, "Rh": {"Vzz_1e21_V_per_m2": 0.32, "asymmetry": 0.0}, "Cl": {"Vzz_1e21_V_per_m2": 18.2, "asymmetry": 0.28, "Vzz_axis": "towards a neighbouring Rh", "isotope": "35Cl", "quadrupole_coupling_size_MHz": 36.0, "highest_NQR_line_MHz": 18.2}}}, "ground_state": {"method": "r²SCAN+rVV10", "program": "dft", "energy_above_hull_meV_per_atom": 45, "magnetic_order": "none"}, "notes_on_the_results": {"notes": ["By Löwdin's projections, Cl's p orbital along the axis of Vzz holds 1.62 electrons, and the two across it 1.92 each on average. These counts move charge from anions to cations, so they compare only between sites with like neighbours, and to about 0.03 electron. In our tests such counts followed large changes of a gradient, but not always those of about 10%."]}, "run_times": {"this_property": ["r²SCAN+rVV10 single point with electric field gradients (18 atoms, 108 k-points): 10 s on 16 vCPUs (Intel Xeon).", "r²SCAN+rVV10 single point (18 atoms, 108 k-points): 19 s on 16 vCPUs (AMD EPYC).", "Together these used 7.7 vCPU-minutes."]}}